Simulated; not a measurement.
{"formula": "Y2Rh2Si3", "space_group": "Cmcm", "property": "relaxed structure and formation energy", "method": {"name": "r²SCAN", "program": "dft", "known_error": "On alloys and other crystals with few anions or none in our tests, it missed measured formation enthalpies by 0.05 eV per atom and volumes by 1.5% on average. Its competing phases and elements may have used any of our builds. Put on one zero, their energies agreed within 0.13 meV per atom in nine of ten, but about one magnetic run in fifty ended in another state."}, "notes": ["A learned potential took the relaxation's first steps, and DFT finished it. No distortion of lower symmetry was looked for, except any that an order of spins or orbitals brings, so the crystal may be unstable against one.", "The hull is built from a list of measured and predicted phases of these elements, in the same method. Most of those were relaxed by a learned potential and then loosely by DFT, which in a few left the potential's cell as it was.", "In our tests the cohesive energies of 22 transition metals missed by 0.4 eV per atom on average, and a compound carries its elements' errors in proportion.", "The states at the Fermi level are averaged over about 0.1 eV.", "A label such as Y1 counts that element's sites, in the structure's order.", "The formation energy is relative to hcp Y (ferromagnetic in r²SCAN, unlike the real metal; the moments lower that metal by about 40 meV per Y atom), fcc Rh and diamond Si.", "Our list of phases has no other structure of this formula, so none was compared."], "structure": {"cell": {"a": 4.072, "b": 17.447, "c": 6.906}, "sites": [["Y", "4c", 0, 0.0566, 0.25], ["Y", "4c", 0, 0.8426, 0.25], ["Rh", "8f", 0, 0.3087, 0.5492], ["Si", "4c", 0, 0.2242, 0.25], ["Si", "8f", 0, 0.4386, 0.072]], "relaxed_in": "r²SCAN", "before_relaxation": {"source": "a calculated one from the Alexandria database", "space_group": "Cmcm", "cell": {"a": 4.07, "b": 17.548, "c": 6.945}, "sites": [["Y", "4c", 0, 0.0562, 0.25], ["Y", "4c", 0, 0.8436, 0.25], ["Rh", "8f", 0, 0.3089, 0.549], ["Si", "4c", 0, 0.2241, 0.25], ["Si", "8f", 0, 0.4391, 0.072]]}}, "values": {"formation_energy_eV_per_atom": -1.014, "energy_above_hull_meV_per_atom": 96, "cohesive_energy_eV_per_atom": 5.75, "band_gap_eV": 0.0, "states_at_fermi_level_per_eV_per_atom": 0.49, "unenhanced_sommerfeld_coefficient_mJ_per_K2_per_mol_of_atoms": 1.16, "density_g_per_cm3": 6.33, "volume_Å3_per_atom": 17.52, "magnetic_order": "none", "dimensions_of_bonding": 3, "is_polar": false, "nearest_neighbours_Å": {"Si–Si": 2.36, "Rh–Si": 2.42, "Y–Si": 2.9}, "neighbours": {"Y1": "9 Si (1 at 2.92, 4 at 3.02 and 4 at 3.15 Å) and 4 Rh at 3.40 Å", "Y2": "6 Si (2 at 2.90 and 4 at 2.91 Å) and 6 Rh (4 at 2.96 and 2 at 2.98 Å)", "Rh": "4 Si (1 at 2.42, 2 at 2.53 and 1 at 2.54 Å), 3 Rh (1 at 2.77 and 2 at 2.97 Å) and 5 Y (2 at 2.96, 1 at 2.98 and 2 at 3.40 Å)", "Si1": "6 Rh (4 at 2.53 and 2 at 2.54 Å) and 3 Y (2 at 2.90 and 1 at 2.92 Å)", "Si2": "2 Si at 2.36 and 2.46 Å, 1 Rh at 2.42 Å and 6 Y (2 at 2.91, 2 at 3.02 and 2 at 3.15 Å)"}, "shortest_distances_of_other_pairs_Å": {"Y–Y": 3.73}, "lowest_mixture_of_other_formulas": [{"formula": "YRh2Si2", "space_group": "I4/mmm", "share_of_atoms": 0.714, "formation_energy_eV_per_atom": -1.194, "structure_is_from": "the Materials Project"}, {"formula": "YSi", "space_group": "Cmcm", "share_of_atoms": 0.286, "formation_energy_eV_per_atom": -0.9, "structure_is_from": "the Materials Project"}], "energy_above_that_mixture_meV_per_atom": 96}, "notes_on_the_results": {"notes": ["No lower state came from starting with parallel or opposed spins."]}, "run_times": {"relaxation_and_ground_state": ["The learned potential PET-MAD, first guess at the structure, which DFT may not use (14 atoms): 16 s on 4 vCPUs (AMD EPYC).", "r²SCAN single point, 3 runs (14 atoms): from 15 s (192 k-points, light settings) to 16 s (160 k-points, light settings) on 4 vCPUs (Intel Xeon), summing to 47 s.", "r²SCAN single point, 9 runs: from 10 s (14 atoms, 160 k-points, spin-polarised, light settings) to 52 s (28 atoms, 96 k-points, spin-polarised, light settings) on 16 vCPUs (Intel Xeon), summing to 2.8 min.", "r²SCAN relaxation (14 atoms, 162 k-points, 5 steps): 19 s on 16 vCPUs (Intel Xeon).", "r²SCAN single point with band energies (14 atoms, 200 k-points, bands at 186 k-points): 23 s on 16 vCPUs (Intel Xeon).", "Together these used 60 vCPU-minutes."]}}